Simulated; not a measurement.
{"property": "XPS core-level shifts at a defect", "host": "hafnon, HfSiO₄", "formula": "HfSiO4", "space_group": "I4_1/amd", "defect": "Sb on a site of Hf", "symbol": "Sb_Hf(-1)", "charge": -1, "series": ["Core-level shifts of Sb in hafnon, HfSiO₄", "Core-level shifts of the host's atoms around a guest on a site of Hf in hafnon, HfSiO₄"], "method": "Every value is calculated by DFT, and not measured, in the plane-wave PAW program VASP 6.6.1. The cell has 180 sites, on a lattice from r²SCAN in our DFT code, with one mean-value k-point, a cutoff of 410 eV and the PAW files Hf_sv_GW, O, Sb_d_GW and Si_GW. The start is the lowest state of this charge in an earlier search of many sites, shapes and spins, in r²SCAN and HSE06. Its relaxation is in the meta-GGA r²SCAN, as a closed shell. That state's bonds, charges and core levels are used to choose at most three atoms, within 5.5 Å of the defect. On that structure, r²SCAN, the screened hybrid HSE06 and the GGA PBEsol give each one's binding energy as the difference of two total energies (ΔSCF), without and with a whole core hole. Its electron leaves the cell, the valence electrons relax, and the atoms and the other core electrons are held. The hole has no spin, and there is no spin–orbit coupling. Such an energy holds a constant of the PAW file, so only its shift is given, from a reference in the same supercell. Our own code aligns each cell with the perfect one by its far atoms' core levels, and takes out the potential of a charged defect's images, as Kumagai and Oba's point charges (Phys. Rev. B 89, 195205) in the crystal's calculated static permittivity. Bader charges are from critic2, with the smooth valence density summed in the whole density's basins, so they can differ from all-electron ones. The warm-ups start from neutral atoms' density, which in a charged cell draws a harmless warning from VASP's mixer (BRMIX).", "definitions": "A positive shift is to a higher binding energy. It's that between two peaks of one sample, with one Fermi level, in the limit of few defects. A defect that moves the Fermi level also moves all the peaks together, which isn't counted. A charged defect's own potential is counted, with no screening by free carriers or by a nearby defect of the other sign. The initial-state part is from the Kohn–Sham core level in the ground state, and the screening part is the rest, which is negative where the electrons screen the hole better than at the reference. The final state is the one that an SCF with a closed shell reached, and there are no satellites, widths or intensities. Few atoms lie beside a dilute defect, so a shift doesn't show that its peak could be seen. A small v is a vacancy.", "lab_check": "This method missed its lab check, whose mark was a mean miss of 25%. On 36 shifts of a host's atom with one or two known bonds changed, r²SCAN's mean miss was 0.63 eV, or 56% of the measured shifts' mean size (59% in HSE06 and 52% in PBEsol). Of the 34 that were measured at 0.3 eV or more, it gave 33 the right sign and 1 almost no shift, but it gave the smaller shift of Si–H in silicon the wrong sign. All are lines of O, C, Si, Ge or As, so no metal's line was checked, and none was measured at a lone defect in a bulk crystal. They are of the same bond at a surface, at an interface or in a film, where its strain, screening and charge differ. Our shift was too large in 13 of the 14 where our defect was charged (mostly O–H), and too small in 15 of the 22 where it was neutral. On 6 shifts between two forms of a guest, mostly in heavily doped or implanted samples, r²SCAN's mean miss was 2.55 eV (89%), with every sign right. Most of that miss is from two shifts in SiO₂ between forms of opposite charge, which it made about 2.5 times too large.", "known_error": "In our tests in r²SCAN, a cell about twice as large moved 35 shifts at 16 charged defects by a mean 0.02 eV (1.5% of their mean size) and at most 0.08, and 12 shifts at 6 neutral ones by a mean 0.04 eV (6%) and at most 0.15, at a deep defect in silicon. A cutoff of 600 eV with harder PAW files for the light elements moved 20 shifts by a mean 0.01 eV (0.7%). Like atoms' core levels in the perfect cells differ by up to 0.04 eV, and mostly by under 0.01, so a shift of under 0.1 eV means little. Searching 47 defects again, with three times the random moves, found a state that was over 0.1 eV lower at 5 of their 154 stable charges (3%), all in oxides.", "notes": ["In our tests on a few gas molecules, the frozen core of this PAW file for Si made Si 2p shifts about 10% larger than all-electron ΔSCF's in PySCF with bonds to F or Cl, and about 20% with bonds to O."], "lines": [{"line": "Sb 3d", "atom": "Sb1", "which": "the defect's own Sb", "neighbours_in_r²SCAN": "8 O at 2.24 to 2.42 Å", "Bader_charge_in_r²SCAN_e": 2.18, "against": "the line of Sb_Hf(+1) in the same crystal", "shift_eV": {"r²SCAN": -2.89, "HSE06": -2.88, "PBEsol": -2.6}, "agreement_between_methods": "The three methods agree on the sign. They span 0.29 eV, or 10% of their mean size.", "parts_in_r²SCAN_eV": {"initial_state": -3.23, "screening": 0.34}, "alignment_and_images_included_in_r²SCAN_eV": -0.54, "reference_sites_in_r²SCAN": [{"neighbours": "8 O at 2.05 to 2.22 Å", "Bader_charge_e": 3.12}]}, {"line": "O 1s", "atom": "O4", "which": "the O whose bonds the defect changes most, or one of several such, which is on or near a site of its own, 2.2 Å from the nearest part of the defect", "neighbours_in_r²SCAN": "1 Si at 1.61 Å, 1 Hf at 2.16 Å and 1 Sb at 2.24 Å", "Bader_charge_in_r²SCAN_e": -1.49, "against": "the line of O in the perfect crystal", "shift_eV": {"r²SCAN": -0.76, "HSE06": -0.77, "PBEsol": -0.72}, "agreement_between_methods": "The three methods agree on the sign. They span 0.05 eV, or 7% of their mean size.", "parts_in_r²SCAN_eV": {"initial_state": -0.6, "screening": -0.16}, "alignment_and_images_included_in_r²SCAN_eV": -0.26, "reference_sites_in_r²SCAN": [{"neighbours": "1 Si at 1.62 Å and 2 Hf at 2.12 to 2.26 Å", "Bader_charge_e": -1.48}]}, {"line": "Si 2p", "atom": "Si11", "which": "of the Si at and around the defect, the one with the largest initial-state shift, which is on or near a site of its own, 3.0 Å from the nearest part of the defect", "neighbours_in_r²SCAN": "4 O at 1.61 to 1.63 Å", "Bader_charge_in_r²SCAN_e": 3.19, "against": "the line of Si in the perfect crystal", "shift_eV": {"r²SCAN": -0.5, "HSE06": -0.51, "PBEsol": -0.48}, "agreement_between_methods": "The three methods agree on the sign. They span 0.03 eV, or 6% of their mean size.", "parts_in_r²SCAN_eV": {"initial_state": -0.47, "screening": -0.03}, "alignment_and_images_included_in_r²SCAN_eV": -0.25, "reference_sites_in_r²SCAN": [{"neighbours": "4 O at 1.62 Å", "Bader_charge_e": 3.19}]}], "structure_in_r²SCAN": {"shape": "One Sb lies on an 8-fold site of Hf, with 8 O at 2.24 to 2.42 Å.", "largest_force_eV_per_Å": 0.02, "triplet_above_the_closed_shell_at_this_structure_and_k_point_eV": 4.18, "nearest_and_most_shifted_atoms": {"columns": "atom, x, y and z (Å from the defect's middle), Bader charge (e), and initial-state shift (eV; Hf 4f, O 1s, Sb 3d and Si 2p) from its own site in the perfect crystal, or for one of the defect's own atoms from its reference", "rows": ["Sb1 0.000 0.000 0.000 +2.18 -3.23", "O2 -2.208 -0.008 0.371 -1.49 -0.59", "O3 0.008 -2.210 -0.372 -1.49 -0.59", "O4 2.211 0.007 0.371 -1.49 -0.60", "O5 -0.008 2.211 -0.372 -1.49 -0.60", "O6 0.003 -1.279 2.045 -1.49 -0.54", "O7 -0.002 1.281 2.046 -1.49 -0.55", "O8 -1.280 -0.002 -2.047 -1.49 -0.55", "O9 1.283 0.002 -2.047 -1.49 -0.55", "Si10 0.001 0.001 3.026 +3.19 -0.47", "Si11 0.001 0.000 -3.026 +3.19 -0.47", "Hf12 0.002 -3.293 1.496 +2.73 -0.35", "Hf13 -3.292 -0.001 -1.498 +2.73 -0.36", "Hf14 0.000 3.293 1.496 +2.73 -0.36", "Hf15 3.294 0.001 -1.497 +2.73 -0.36", "Si16 -3.358 -0.001 1.496 +3.18 -0.39"]}, "references": {"Sb_Hf(+1)": "One Sb lies on an 8-fold site of Hf, with 8 O at 2.05 to 2.22 Å."}, "primitive_cell_Å": ["3.2906 3.2906 2.9854", "-3.2906 -3.2906 2.9854", "3.2906 -3.2906 -2.9854"], "supercell_matrix": [[3, 1, 1], [-1, 0, 2], [-2, -3, -2]], "nearest_image_Å": 13.7}, "run_times": ["r²SCAN relaxation in VASP, with core levels and a triplet's single point, 2 runs (180 atoms): 1,631 to 1,868 s each on 16 vCPUs (AMD EPYC).", "r²SCAN relaxation of the perfect cell in VASP, with core levels (180 atoms): 632 s on 16 vCPUs (AMD EPYC).", "r²SCAN single point in VASP, and its Bader charges in critic2, 3 runs (180 atoms): 389 to 580 s each on 16 vCPUs (AMD EPYC, Intel Xeon).", "r²SCAN single points without a core hole and with each, in VASP, from a semilocal warm-up, 4 runs (180 atoms): 638 to 1,181 s each on 16 vCPUs (AMD EPYC).", "HSE06 single point without a core hole, in VASP, from a semilocal warm-up, 3 runs (180 atoms): 2,744 to 3,656 s each on 16 vCPUs (AMD EPYC).", "HSE06 single point with a core hole, in VASP, from a semilocal warm-up, 6 runs (180 atoms): 2,060 to 3,850 s each on 16 vCPUs (AMD EPYC, Intel Xeon).", "PBEsol single points without a core hole and with each, in VASP, from a semilocal warm-up, 4 runs (180 atoms): 499 to 893 s each on 16 vCPUs (AMD EPYC).", "PBEsol single point without a core hole, in VASP, from a semilocal warm-up (180 atoms): 259 s on 16 vCPUs (AMD EPYC)."]}